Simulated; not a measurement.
{"formula": "C35H33NO4S", "space_group": "P1", "property": "refractive index and optical absorption", "method": {"name": "r²SCAN+rVV10 by independent particles, moved to HSE06's gap, without excitons, local fields, phonons or spin–orbit coupling", "program": "dft", "known_error": "In our tests on three crystals of molecules or rare-gas atoms the refractive index was 6 to 9% too high, partly because their relaxed cells are denser than the measured ones."}, "notes": ["Local fields, which are strong in a molecule or a molecular ion, would lower the index most along its bonds, and can halve the birefringence, though they hardly changed a carbonate's.", "The onsets rest on HSE06's gap, which is too narrow in such crystals, and leave out excitons, which lower a real edge and so take back much of that error, or reverse it. In our two tests, that gap lay 0.3 and 0.4 eV above the measured edge of absorption.", "Coordinates of k are in the reciprocal axes of the conventional cell.", "The remaining notes are on the crystal's structure and ground state.", "In a crystal of molecules, the gap in r²SCAN+rVV10 was typically 35 to 45% narrower than by G₀W₀ in our tests."], "values": {"refractive_index_at_long_wavelengths": 1.74, "electronic_permittivity": 3.03, "refractive_index_at_589_nm": 1.78, "refractive_index_at_589_nm_by_polarisation": {"at 25° from b": 1.71, "nearly perpendicular to the bc plane": 1.77, "at 21° from c": 1.86}, "birefringence_at_long_wavelengths": 0.13, "birefringence_at_589_nm": 0.145, "abbe_number": 25, "onset_of_direct_absorption_at_1_per_μm_eV": 3.94, "onset_above_band_gap_eV": 0.05, "onset_of_direct_absorption_at_10_per_μm_eV": 4.85, "direct_absorption_at_589_nm_per_μm": 0, "efficiency_of_an_ideal_solar_cell_0.5_μm_thick_by_direct_absorption_percent": 0.0}, "structure": {"cell": {"a": 8.299, "b": 9.986, "c": 10.176, "alpha": 93.6, "beta": 110.78, "gamma": 114.52}, "sites": [["C", "1a", 0, 0, 0], ["C", "1a", -0.0029, 0.7297, 0.3027], ["C", "1a", -0.0175, 0.5089, 0.727], ["C", "1a", 0.0145, 0.7778, 0.5519], ["C", "1a", 0.0342, 0.9246, 0.772], ["C", "1a", 0.0709, 0.4638, 0.9663], ["C", "1a", 0.1789, 0.5861, 0.7519], ["C", "1a", 0.2223, 0.9161, 0.8528], ["C", "1a", 0.2232, 0.8065, 0.627], ["C", "1a", 0.2242, 0.3817, 0.3281], ["C", "1a", 0.2399, 0.6589, 0.6415], ["C", "1a", 0.2665, 0.5376, 0.9914], ["C", "1a", 0.2887, 0.329, 0.5771], ["C", "1a", 0.2947, 0.3068, 0.4422], ["C", "1a", 0.3195, 0.5983, 0.8849], ["C", "1a", 0.3567, 0.2598, 0.6822], ["C", "1a", 0.3725, 0.2135, 0.4153], ["C", "1a", 0.4342, 0.1678, 0.6526], ["C", "1a", 0.444, 0.1454, 0.5197], ["C", "1a", 0.4346, 0.9124, 0.2337], ["C", "1a", 0.4804, 0.828, 0.33], ["C", "1a", 0.5783, 0.0538, 0.2418], ["C", "1a", 0.6503, 0.4613, 0.211], ["C", "1a", 0.6727, 0.8824, 0.4324], ["C", "1a", 0.7193, 0.7918, 0.5356], ["C", "1a", 0.7374, 0.5057, 0.1161], ["C", "1a", 0.7371, 0.5502, 0.3518], ["C", "1a", 0.7687, 0.1098, 0.3457], ["C", "1a", 0.8169, 0.0232, 0.4388], ["C", "1a", 0.8773, 0.9752, 0.0835], ["C", "1a", 0.9119, 0.8831, 0.8595], ["C", "1a", 0.9105, 0.6406, 0.1626], ["C", "1a", 0.9123, 0.6857, 0.4], ["C", "1a", 0.9291, 0.8286, 0.6178], ["C", "1a", 0.9294, 0.4497, 0.8337], ["H", "1a", 0.0273, 0.416, 0.0482], ["H", "1a", 0.0707, 0.0429, 0.7672], ["H", "1a", 0.1308, 0.8356, 0.3367], ["H", "1a", 0.1309, 0.4242, 0.3479], ["H", "1a", 0.1513, 0.581, 0.5336], ["H", "1a", 0.146, 0.3035, 0.2209], ["H", "1a", 0.1865, 0.8096, 0.8868], ["H", "1a", 0.2291, 0.4006, 0.6008], ["H", "1a", 0.2955, 0.853, 0.5569], ["H", "1a", 0.3174, 1.0096, 0.9487], ["H", "1a", 0.2867, 0.8687, 0.1521], ["H", "1a", 0.3485, 0.4794, 0.3265], ["H", "1a", 0.3509, 0.2785, 0.7863], ["H", "1a", 0.3784, 0.5482, 0.0936], ["H", "1a", 0.3761, 0.194, 0.3106], ["H", "1a", 0.391, 0.6865, 0.6672], ["H", "1a", 0.3693, 0.719, 0.3268], ["H", "1a", 0.4724, 0.6562, 0.9046], ["H", "1a", 0.5099, 0.0772, 0.5], ["H", "1a", 0.5139, 0.3571, 0.1748], ["H", "1a", 0.5429, 0.1204, 0.167], ["H", "1a", 0.6701, 0.5135, 0.4258], ["H", "1a", 0.6719, 0.4345, 0.0078], ["H", "1a", 0.7661, 0.8705, 0.7992], ["H", "1a", 0.7932, 0.037, 0.049], ["H", "1a", 0.7741, 0.8561, 0.0627], ["H", "1a", 0.7768, 0.3918, 0.8131], ["H", "1a", 0.8798, 0.2202, 0.3524], ["H", "1a", 0.8876, 0.7723, 0.8835], ["H", "1a", 0.8703, 0.4955, 0.6237], ["H", "1a", 0.9662, 0.0654, 0.5173], ["H", "1a", 0.9696, 0.022, 0.1993], ["H", "1a", 0.9791, 0.675, 0.0889], ["O", "1a", 0.1591, 0.1117, 0.0421], ["O", "1a", 0.5958, 0.1691, 0.9252], ["O", "1a", 0.5918, 0.6896, 0.5563], ["O", "1a", 0.6407, 0.0308, 0.739], ["N", "1a", 0.3306, 0.9189, 0.7664], ["S", "1a", 0.5191, 0.0755, 0.7821]], "relaxed_in": "r²SCAN+rVV10", "starting_structure": "a measured one from the Crystallography Open Database"}, "ground_state": {"method": "r²SCAN+rVV10", "program": "dft", "energy_above_hull_meV_per_atom": 189, "magnetic_order": "none"}, "notes_on_the_results": {"notes": ["Every transition is moved up by 0.96 eV, which makes the least direct gap 3.94 eV, as in HSE06. The band gap in HSE06 is 3.89 eV, and without phonons nothing is absorbed between the two.", "The transition across r²SCAN+rVV10's least direct gap, at a point near k = (−0.42, 0.49, 0.27), is weak: its Kane energy 2|p|²/m is 0.05 eV, as a mean over polarisations. The first transition at that point whose mean Kane energy is 1 eV or more lies 1.06 eV higher.", "Some polarisation reaches 1 per μm at 3.94 eV, and each has done so by 4.49 eV. But they don't all reach it at once until 4.65 eV.", "Up to 11 eV, the mean ε₂, smoothed by 0.1 eV, has 5 peaks, of which the lowest in energy and the most prominent are 2.4 at 5.3 eV, 5.4 at 6.4 eV, 0.96 at 7.6 eV and 0.95 at 8.3 eV."]}, "run_times": {"this_property": ["HSE06 single point with band energies (74 atoms, 18 k-points, bands at 7 k-points): 40 s on 32 vCPUs (AMD EPYC).", "r²SCAN+rVV10 single point with independent-particle optics (74 atoms, 36 k-points, 277 bands, k·p interpolation between the k-points): 2.9 min on 16 vCPUs (Intel Xeon).", "r²SCAN+rVV10 single point with independent-particle optics (74 atoms, 36 k-points, 1 k-point for the optics, 102 empty bands): 2.1 min on 16 vCPUs (Intel Xeon).", "Together these used 1.7 vCPU-hours."]}}